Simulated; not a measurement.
{"title": "Selective deposition: Mo(PhEt)₂ [bis(ethylbenzene)molybdenum] on a layer of the inhibitor SiMe₃(NMe₂) [(dimethylamino)trimethylsilane] on bare Mo(110)", "layer": {"each_molecule_binds_by": "SiMe₃(NMe₂) → SiC₅H₁₄N* + ½ H₂", "molecules_in_the_full_cell": 3, "molecules_per_nm2": 2.0, "note": "The layer is taken as given here, whether or not it would form and last at a process's temperature."}, "notation": "A star marks what is bound to the surface, and an inhibitor's group is written as its formula in square brackets.", "series": [{"series": "Selective deposition: Mo(PhEt)₂ [bis(ethylbenzene)molybdenum] on a layer of SiMe₃(NMe₂) [(dimethylamino)trimethylsilane] on each surface", "what_changes": "the surface"}, {"series": "Selective deposition: each precursor on a layer of SiMe₃(NMe₂) [(dimethylamino)trimethylsilane] on bare Mo(110)", "what_changes": "the precursor"}, {"series": "Selective deposition: Mo(PhEt)₂ [bis(ethylbenzene)molybdenum] on a layer of each inhibitor on bare Mo(110)", "what_changes": "the inhibitor"}], "method": {"slab": "The slab was cut from the bulk crystal, with 4 atomic layers. The lowest 2 are held at the bulk's places. Its pattern was then repeated in a wider cell. Learned potentials proposed the layer's packing. For this record DFT relaxed all but the 44 held atoms of the slab's 151 (Mo₈₈Si₃C₁₅H₄₂N₃), in a periodic cell of 12.96 by 13.34 Å at 117° (1.54 nm²) that is 32.5 Å high. Those atoms and that height are the full layer's.", "dft": "Plane-wave PAW DFT, with a cutoff of 510 eV (around which the plane waves fade out), a 2×2 mesh of k-points shifted from Γ by 0.5 and 0.5 of a step, Gaussian smearing of 0.2 eV and a dipole correction. Each gas is one molecule in a box, at the same cutoff. Structures were converged on r²SCAN+rVV10's own forces, to 0.05 eV/Å, or at worst 0.1, unless a doubt says otherwise, by our optimiser, in which a learned potential only chooses the next point. Each energy is then a single point with a search for lower electronic states, magnetic ones included. The values in optB88-vdW and rev-vdW-DF2 are such single points on r²SCAN+rVV10's structures, and not those methods' own minima or saddles.", "search": "The structures were proposed by the potential PET-MAD (PET-MAD-S 1.6, learned from r²SCAN without spin), with D3(BJ) added. For binding, the whole precursor was dropped on the layer from up to 32 starts, and the lowest were briefly annealed with the layer. A reaction's own start counts as bound too, unless the potential's way in to it has a hump that would hinder it. A lower start behind such a hump is noted, or listed as a reaction if it binds by over 1.8 eV. Each search's energies count from the lowest, in DFT, of a few forms of the layer alone, among them any lower one that it had itself made. These reactions were searched, unless a note says otherwise: the sort that is fastest on the clean face and up to two others, at the roomiest places that the layer leaves, and the likeliest of a few sorts of attack on the inhibitor. For each, the precursor was lowered into the layer from up to 32 starts, held with its bonds half made, and annealed. The lowest structures were climbed to saddles, or scanned along those bonds. Where the top was low, the precursor was also drawn back out by stages, to look for a higher point on its way in. DFT then converged the best path's top and its products, but didn't follow the path between them. A saddle has a negative curvature in DFT along the reacting bonds, and may have soft unstable motions besides. Where none was reached, the top is a structure that springs held, without the springs' energy, which can lie above or below the true saddle. Where the way in has a top too, the values are for the one whose free energy at 500 K is estimated to be higher, and each rate takes whichever is higher by its own method and temperature. A second learned potential also annealed some of the best structures, and its structure is used where DFT found that clearly lower. A lower pose or path, or another reaction altogether, may exist.", "states": "All of these are r²SCAN+rVV10's, unless a key names another method. An atom's number is its place in the cell, and a bonded neighbour is any atom within about 1.3 times the sum of the covalent radii, which at a saddle can be a mere contact. Energies count from the surface before the step, with any arriving gas far away. The dipole is the whole cell's, and is positive where its positive end is on top. The room above a site is the mean distance to the inhibitors' nearest heavy atom from points 1.5, 3 and 4.5 Å above it, each counted up to 6 Å. Positions are those of the precursor and the atoms that hold it, with the vacuum along +z.", "rates": "Rates are by transition-state theory, from each named method's energies on r²SCAN+rVV10's structures, with a value for each temperature. The spread is the range of the methods' logarithms. rev-vdW-DF2 and optB88-vdW are close kin, so their agreement shows little. Gases are ideal, with their translation, rigid rotation, symmetry number and spin. Estimated vibrations come from a rule of ours, which turns a gas's rigid motions into soft vibrations and is fitted to calculated ones, so their prefactors are only typical ones. On 919 calculated states, most of them outside that fit, it misses the free energy's thermal part by 12% on average (about 13-fold in a rate at 280 °C), and by far more with bulky ligands, so it's shifted to match a like calculated state where there is one. For a bulky precursor that is bonded or reacting on an insulator's layer, that shift instead comes from fits of ours to how tightly its structure is held, made on about 4,000 calculated states. With each face left out in turn, they miss those states' thermal part by 5% on average (about threefold in a rate at 250 °C). They're less sure in the most crowded states, and at a top that is no saddle. On a conductor's layer the same fits are used, and are less sure, since they were made on insulators. They're corrected there by half of their mean miss on the clean face, for that precursor or else for others. Every site is taken to cover 0.2 nm², to match the calculated one, to ignore its neighbours and to trap each molecule that strikes it while it's empty. Desorption follows from that by detailed balance. “At once” marks a constant over kT/h, about 10¹³ s⁻¹, where this theory fails and no spread is given. A reaction's rate is how fast an unreacted site is converted for good, if that were its only reaction. A product can fall back until its by-product leaves, or until a further step uses it up, which is assumed to take a second. Only the time that a site spends unreacted is counted, so a rate can exceed that step's. An H atom that splits off an arriving molecule on a metal is assumed not to return. The rate includes the wait for a molecule, so it can't exceed the collisions, and methods that all reach that limit may still differ on the barrier. Tunnelling, other conformers and a weakly bound molecule's free gliding are left out, so the spread isn't the whole error. These are single steps on an ideal face, and not rates of growth."}, "known_errors": ["This method's transition states missed our check against measurements: r²SCAN+rVV10 put 18 of 19, mostly of small molecules on silicon and metals, lower against the gas than experiments do, and was off by 0.38 eV on average (76% of their mean size, or 3.7 decades in a rate at 250 °C), and rev-vdW-DF2 by 0.30 eV (59%). A second check judged r²SCAN+rVV10's mean errors by pass marks that we fixed beforehand. Its measurements are mostly of small molecules, and its desorptions mostly of weakly bound ones, near 200 K. The 55 free-energy barriers to desorption from metals were 22% off, mostly too high, which passes, but is no better than guessing one value for all (rev-vdW-DF2 was 30% off, mostly too low, and misses). Without Au and Ag r²SCAN+rVV10's error is 32%, which would miss. The 31 on bare oxides and graphite were 18% off, which passes (rev-vdW-DF2 was 29% off, and misses). The 20 prefactors of desorption were 1.5 decades off, mostly too high, which only just passes, but is no better than guessing one value for all. The 16 free-energy barriers to a first reaction on metals were 26% off, mostly too low, which misses (rev-vdW-DF2 was 26% off, mostly too low, and misses). The 14 free-energy barriers to a layer's decomposition on metals were 51% off, mostly too high, which misses, and is no better than guessing one value for all (rev-vdW-DF2 was 50% off, and misses). The worst was four times too high, in a perfect layer that left its fragments no free site, and 3 more layers gave no value. The 10 chances that a precursor reacts at a collision were 4.2 decades off, too high in 8, which misses, and is no better than guessing one value for all (rev-vdW-DF2 was 4.0 decades off, too high in 8, and misses). About half of those references are our estimates from the dose that saturates a face, whereas the calculation is for its best site. The 12 chances that H₂ or CH₄ reacts at a collision with a metal were 1.6 decades off, too high in 12, which passes (rev-vdW-DF2 was 1.0 decades off, too high in 10, and passes). The 43 full layers' densities were 27% off, which misses. On metals the outcome was right for 42 of 43 molecules that react on heating, and 18 of 27 that leave whole, which misses. Another 5 of its slowest cases hadn't ended. No rate was checked for a precursor of Mo, Ru or Hf, on a native oxide, or for any precursor on a layer.", "The layer is one packing in a small periodic cell, on an ideal slab, and a missing molecule repeats in every cell. A real layer has a range of gaps, and boundaries and dirt, and can spread aside to make room. A co-reactant can also change it, as by hydrolysing a silane's remaining ligands. So these numbers don't say whether a real film grows. No barrier in a layer has been checked against a measurement.", "Forty cases on layers were searched again, from another seed and with twice the effort. In r²SCAN+rVV10, 76 bound states moved by 0.06 eV on average (5% of the binding), and three were lower by 0.2 to 0.9 eV. 126 reactions' tops moved by 0.15 eV (13% of their mean distance from the gas's level): 12 were lower by 0.2 to 1.3 eV, and 14 higher by 0.2 to 1.0. So the fastest rate at 250 °C moved over a hundredfold on 17 of 75 faces. Both searches share their potentials and their rules for sites, and can miss the same path.", "Outside the rates, energies are electronic ones, extrapolated to no smearing, with no zero-point, thermal or entropy terms and no spin–orbit coupling. They hold for this slab and coverage, and the slab's size wasn't varied for this case.", "These are calculated steps on ideal slabs, and no forecast of whether or where a film grows, even where the methods agree. A rule that we built on such steps called 22 of 50 published cases of selective deposition rightly (44%), where always saying “no selectivity” gets 25."], "on_the_full_layer": {"doubts": ["Some of these results are doubtful; see the notes after them."], "the_layer_alone": {"room_above_the_roomiest_site_Å": 2.6, "work_function_eV": 2.84, "dipole_e_Å": 1.72}, "binding": {"value": {"quantity": "adsorption energy of the whole precursor, which is negative where it binds", "eV": {"r²SCAN+rVV10": -0.75, "optB88-vdW": -0.94, "rev-vdW-DF2": -0.64}, "agreement": "The slab's 3 methods with dispersion agree on the sign, and span 0.30 eV, or 40% of r²SCAN+rVV10's value."}, "held_by": "no bond or hydrogen bond, going by distances", "shortest_distances_Å": {"its H to an inhibitor's H": 2.06}, "height_of_its_Mo_above_the_undisturbed_layer's_highest_heavy_atom_Å": 2.7, "bader_charge_of_the_bound_molecule_e": 0.01}, "reactions": [{"sort": "scission of one of its C–H bonds", "equation": "Mo(PhEt)₂ → C₁₆H₁₉Mo* + H*, by C–H scission"}, {"sort": "scission of its Mo–PhEt bond", "equation": "Mo(PhEt)₂ → Mo(PhEt)* + PhEt*", "outcome": "Its products didn't keep their bonds as DFT relaxed them."}], "not_searched": ["No attack on the inhibitor was searched, since none of the usual sorts suits it and this precursor."], "rates": {"celsius": [150, 250, 350], "gas_pressure_Pa": 10, "log10_collisions_with_a_site_per_second": [4.2, 4.1, 4.1], "the_whole_molecule": {"vibrations": "estimated", "entropy_of_adsorption_J_per_mol_K_at_250_C_and_1_bar": -202, "desorption": {"log10_prefactor_per_second_at_250_C": 18.4, "arrhenius_activation_energy_eV_at_250_C": {"r²SCAN+rVV10": 0.64, "optB88-vdW": 0.83}, "log10_rate_constant_per_second": {"r²SCAN+rVV10": [10.8, 12.3, "at once"], "rev-vdW-DF2": [12.1, "at once", "at once"], "optB88-vdW": [8.5, 10.5, 11.7], "spread": [3.6, null, null]}}, "log10_share_of_sites_taken_if_it_did_not_react": {"r²SCAN+rVV10": [-6.7, -8.2, -9.2], "rev-vdW-DF2": [-8.0, -9.2, -10.1], "optB88-vdW": [-4.4, -6.3, -7.6], "spread": [3.6, 2.9, 2.5]}}, "reactions": [{"equation": "Mo(PhEt)₂ → C₁₆H₁₉Mo* + H*, by C–H scission"}]}, "notes_on_the_results": {"doubts": ["The relaxation of the free precursor ran out of steps, with a largest force of 0.04 eV/Å."]}}, "on_the_layer_with_one_molecule_missing": {"doubts": ["Some of these results are doubtful; see the notes after them."], "the_layer_alone": {"room_above_the_roomiest_site_Å": 4.4, "work_function_eV": 3.23, "dipole_e_Å": 1.4}, "binding": {"value": {"quantity": "adsorption energy of the whole precursor, which is negative where it binds", "eV": {"r²SCAN+rVV10": -3.22, "optB88-vdW": -2.87, "rev-vdW-DF2": -2.81}, "agreement": "The slab's 3 methods with dispersion agree on the sign, and span 0.41 eV, or 13% of r²SCAN+rVV10's value."}, "held_by": "bonding of its Mo to the face's Mo, bonding of its C to the face's Mo and bonding of its H to the face's Mo", "shortest_distances_Å": {"its C to the face's Mo": 2.2, "its Mo to the face's Mo": 2.55}, "height_of_its_Mo_above_the_undisturbed_layer's_highest_heavy_atom_Å": -2.7, "bader_charge_of_the_bound_molecule_e": -1.22}, "reactions": [{"sort": "scission of one of its C–H bonds", "equation": "Mo(PhEt)₂ → C₁₆H₁₉Mo* + H*, by C–H scission"}], "not_searched": ["No further reaction was searched, since in the learned potential the precursor reacts freely with the face itself."], "rates": {"celsius": [150, 250, 350], "gas_pressure_Pa": 10, "log10_collisions_with_a_site_per_second": [4.2, 4.1, 4.1], "the_whole_molecule": {"vibrations": "estimated", "entropy_of_adsorption_J_per_mol_K_at_250_C_and_1_bar": -216, "desorption": {"log10_prefactor_per_second_at_250_C": 19.2, "arrhenius_activation_energy_eV_at_250_C": {"r²SCAN+rVV10": 3.23, "rev-vdW-DF2": 2.83, "optB88-vdW": 2.88}, "log10_rate_constant_per_second": {"r²SCAN+rVV10": [-19.3, -11.9, -7.0], "rev-vdW-DF2": [-14.5, -8.0, -3.7], "optB88-vdW": [-15.2, -8.6, -4.1], "spread": [4.8, 3.9, 3.3]}}, "log10_share_of_sites_taken_if_it_did_not_react": {"r²SCAN+rVV10": [0.0, 0.0, 0.0], "rev-vdW-DF2": [0.0, 0.0, 0.0], "optB88-vdW": [0.0, 0.0, 0.0], "spread": [0.0, 0.0, 0.0]}}, "reactions": [{"equation": "Mo(PhEt)₂ → C₁₆H₁₉Mo* + H*, by C–H scission"}]}, "notes_on_the_results": {"doubts": ["The relaxation of the free precursor ran out of steps, with a largest force of 0.04 eV/Å."]}}, "run_times": ["annealing of the layer with the learned potential PET-MAD and D3(BJ), 2 runs (130 to 151 atoms): 316 to 1,218 s each on 16 vCPUs (AMD EPYC, Intel Xeon).", "search for the precursor's poses on the layer with the learned potential PET-MAD and D3(BJ), 2 runs (167 to 188 atoms): 776 to 1,085 s each on 16 vCPUs (AMD EPYC, Intel Xeon).", "search for the precursor's reaction in the layer with the learned potential PET-MAD and D3(BJ), 3 runs (167 to 188 atoms): 1,911 to 3,852 s each on 16 vCPUs (AMD EPYC, Intel Xeon).", "r²SCAN+rVV10 relaxation of a molecule in the DFT code, with the learned potential PET-MAD choosing the steps, 2 runs (37 atoms): 326 to 359 s each on 16 vCPUs (AMD EPYC).", "r²SCAN+rVV10 single point of a molecule in the DFT code, with a search for lower electronic states (37 atoms): 54 s on 16 vCPUs (AMD EPYC).", "r²SCAN+rVV10 relaxation, with the learned potential PET-MAD choosing the steps, 15 runs (130 to 188 atoms): 84 to 2,598 s each on 16 vCPUs (AMD EPYC, Intel Xeon).", "anneals by molecular dynamics, and relaxations with a learned potential, and not DFT, 6 runs (167 to 188 atoms): 65 to 248 s each on one shared H100.", "r²SCAN+rVV10 single point, with a search for lower electronic states, 11 runs (130 to 188 atoms): 899 to 4,271 s each on 16 vCPUs (AMD EPYC, Intel Xeon).", "r²SCAN+rVV10 held relaxation, with the learned potential PET-MAD choosing the steps (188 atoms): 1,170 s on 16 vCPUs (Intel Xeon).", "r²SCAN+rVV10 search for a saddle in the DFT code, with the learned potential PET-MAD choosing the steps, 4 runs (167 to 188 atoms): 397 to 2,536 s each on 16 vCPUs (AMD EPYC, Intel Xeon).", "rev-vdW-DF2 single point, with a search for lower electronic states, 10 runs (130 to 188 atoms): 470 to 3,110 s each on 16 vCPUs (AMD EPYC, Intel Xeon).", "optB88-vdW single point, with a search for lower electronic states, 10 runs (130 to 188 atoms): 698 to 2,102 s each on 16 vCPUs (AMD EPYC, Intel Xeon).", "rev-vdW-DF2 single point of a molecule in the DFT code, with a search for lower electronic states (37 atoms): 45 s on 16 vCPUs (Intel Xeon).", "optB88-vdW single point of a molecule in the DFT code, with a search for lower electronic states (37 atoms): 25 s on 16 vCPUs (AMD EPYC)."]}